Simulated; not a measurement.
{"formula": "Co4Sn5", "space_group": "P2_1/m", "property": "orbital make-up of the electronic states", "method": {"name": "r²SCAN, with Löwdin's projections of the states", "program": "our DFT code", "known_error": "In our tests on 61 crystals, our DFT code and VASP agreed within 0.05 eV on a centre and 1 point on a share nine times in ten, but another choice of orbitals often changes a share by 10 to 60% of itself, and typically moves a centre by 0.1 eV, or by 0.3 for an early metal's d and 0.7 for a metal's p."}, "notes": ["Our DFT code projects the states on free atoms' orbitals, made orthogonal by Löwdin's method, and our own script averages over energy, so counts and shares are approximate.", "A shell's centre is the mean energy of the middle 80% of its filled states, over all its element's atoms, and its marks are the means around their 10% and 90% points. Its count includes its share of the bonds, so a formally empty shell has one too.", "Energies are from the Fermi level, and states are counted down to −12 eV, or −17 for Sn 5s and Sn 5p. A shell may have gaps between its marks, so its centre is a mean and needn't be a level. Weight in a distant band can pull a mark far out, and the centre too.", "Densities of states are of both spins, and are converged to about 5%, except beside narrow peaks and in dips. Those at the Fermi level are averaged over about 0.1 eV, so beside a steep edge they take in its tail.", "The rest of the states lies in shells that aren't named, such as most elements' outer s, or in no orbital, as between the atoms. Most metals' empty p shells aren't projected on, so their neighbours' counts and shares take in part of that weight.", "These states are calculated without spin–orbit coupling, which would split Sn 5p.", "The remaining notes are on the crystal's structure and ground state.", "r²SCAN puts the magnetic metals Cr, Fe and Co too low in energy beside many of their compounds, so one that has been made can seem unstable, most of all where that element is among its competing phases. r²SCAN puts grey tin, the reference for Sn, about 0.1 eV per atom too far below white tin, the metal (against the real difference in Mehl et al., arXiv:2010.07168). So a metal's formation energy can be about 0.1 eV too high for each Sn atom, as our fit to measured intermetallics also finds, with a wide scatter. That changes its energy above the hull only where elemental Sn is a competing phase.", "r²SCAN can give a metal moments that are too large, or that the real one lacks, and can choose the wrong order."], "caution": "The crystal's structure or ground state is in some doubt; see the notes after the results.", "structure": {"cell": {"a": 6.31, "b": 3.914, "c": 13.261, "beta": 101.43}, "sites": [["Co", "2e", 0.1136, 0.25, 0.2751], ["Co", "2e", 0.2095, 0.25, 0.0566], ["Co", "2e", 0.2467, 0.25, 0.7239], ["Co", "2e", 0.2958, 0.25, 0.506], ["Sn", "2e", -0.0048, 0.25, 0.8614], ["Sn", "2e", 0.4826, 0.25, 0.2372], ["Sn", "2e", 0.4834, 0.25, 0.9192], ["Sn", "2e", 0.6803, 0.25, 0.6202], ["Sn", "2e", 0.8814, 0.25, 0.4078]], "relaxed_in": "r²SCAN", "starting_structure": "a guess, made by putting other elements into a known structure and scaling its cell"}, "values": {"filled_shells": {"Co 3d": {"electrons_per_atom": 8.0, "centre_eV": -1.69, "lower_mark_eV": -3.3, "upper_mark_eV": -0.6}, "Sn 5s": {"electrons_per_atom": 1.4, "centre_eV": -7.65, "lower_mark_eV": -10.7, "upper_mark_eV": -3.1}, "Sn 5p": {"electrons_per_atom": 2.7, "centre_eV": -3.65, "lower_mark_eV": -8.3, "upper_mark_eV": -1.1}}, "states_at_the_fermi_level_per_eV_per_atom": 0.31, "mean_states_per_eV_per_atom_in_ranges_from_the_fermi_level": {"−1.5 to 0 eV": 1.29, "−0.3 to 0 eV": 0.38, "0 to 0.3 eV": 0.35, "0 to 1.5 eV": 0.51}, "shares_at_the_fermi_level_percent": {"Co 3d": 68, "Sn 5p": 23, "Sn 5s": 4, "the rest": 5}, "states_at_the_fermi_level_per_eV_per_atom_of_its_element": {"Co 3d": 0.48, "Sn 5s": 0.022, "Sn 5p": 0.13}}, "ground_state": {"method": "r²SCAN", "program": "our DFT code", "energy_above_hull_meV_per_atom": 235, "magnetic_order": "antiferromagnetic"}, "notes_on_the_results": {"notes": ["Within 1.5 eV of the Fermi level the density of states, per eV and atom and averaged over about 0.1 eV, is highest (1.87) at −0.95 eV. Within 1.5 eV of the Fermi level it is lowest (0.29) at +0.30 eV.", "The remaining notes are on the crystal's structure and ground state.", "In its magnetic order, a distortion strains the crystal by up to 0.4% and shifts atoms by up to 0.01 Å, which is averaged out in the structure that is given."]}, "run_times": {"this_property": ["Our DFT code, r²SCAN single point with density of states (36 atoms, 90 k-points, 495-point k-mesh for the density of states, spin-polarised): 23 min on 16 vCPUs (AMD EPYC)."]}}